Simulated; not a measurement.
{"formula": "Cs3Nd2ScTe6", "space_group": "C2/m", "property": "refractive index and optical absorption", "method": {"name": "r²SCAN+rVV10 by independent particles, moved to HSE06's gap, without excitons, local fields, phonons or spin–orbit coupling", "program": "our DFT code", "known_error": "We have no test with 4f electrons held in the core, and in our tests on 54 other crystals with direct gaps over 1.2 eV, it missed the refractive index measured below the gap by 3% on average."}, "notes": ["If p, d or f levels of Te form a band edge, spin–orbit coupling mixes them, which can brighten a weak or forbidden transition, though not one that parity forbids. The 4f electrons of Nd are held in the core, so every transition from or to them is missing, and the real crystal can absorb light below these onsets.", "The onsets share the error of HSE06's gap. In our tests on six semiconductors with 4f electrons in the core, HSE06's gap was narrower than the measured one, mostly an edge of absorption, by 0.35 eV on average and by up to 0.6.", "Coordinates of k are in the reciprocal axes of the conventional cell.", "The remaining notes are on the crystal's structure and ground state.", "Nd is calculated as trivalent, with its 4f electrons held in the core, so their moment and levels are left out. Its PAW file is pslibrary's, regenerated with an added f projector that was set by agreement with VASP.", "The gap in r²SCAN+rVV10 is typically 20 to 30% too narrow, by our tests.", "With spin–orbit coupling a gap in r²SCAN+rVV10 is usually too narrow, so it needn't be nearer the real one than the gap without.", "The ground state's values with spin–orbit coupling are our DFT code's without it, plus the changes that VASP finds in r²SCAN, since our DFT code can't add it with our PAW files that hold 4f electrons in the core."], "caution": "Some of these results are doubtful; see the notes after them.", "structure": {"cell": {"a": 7.84, "b": 13.577, "c": 9.228, "beta": 106.48}, "sites": [["Cs", "2a", 0, 0, 0], ["Cs", "4g", 0, 0.3262, 0], ["Nd", "4h", 0, 0.1659, 0.5], ["Sc", "2d", 0, 0.5, 0.5], ["Te", "4i", 0.2498, 0, 0.6942], ["Te", "8j", 0.2209, 0.3424, 0.6906]], "relaxed_in": "r²SCAN+rVV10", "starting_structure": "a calculated one from the Alexandria database"}, "values": {"refractive_index_at_long_wavelengths": 2.53, "electronic_permittivity": 6.4, "refractive_index_at_589_nm": 2.93, "refractive_index_at_589_nm_by_polarisation": {"perpendicular to the ab plane": 2.7, "along b": 3.03, "along a": 3.04}, "birefringence_at_long_wavelengths": 0.151, "birefringence_at_589_nm": 0.335, "abbe_number": null, "onset_of_direct_absorption_at_1_per_μm_eV": 2.5, "onset_above_band_gap_eV": 0.73, "onset_of_direct_absorption_at_10_per_μm_eV": 2.61, "direct_absorption_at_589_nm_per_μm": 0, "efficiency_of_an_ideal_solar_cell_0.5_μm_thick_by_direct_absorption_percent": 8.4}, "ground_state": {"method": "r²SCAN+rVV10", "program": "our DFT code", "energy_above_hull_meV_per_atom": 13, "magnetic_order_without_4f_moments": "none"}, "notes_on_the_results": {"notes": ["Every transition is moved up by 0.46 eV, which makes the least direct gap 2.37 eV, as in HSE06. The band gap in HSE06 is 1.77 eV, and without phonons nothing is absorbed between the two.", "The transition across r²SCAN+rVV10's least direct gap, at a point near k = (0.5, 0.35, −0.47), is forbidden or nearly so: its Kane energy 2|p|²/m is under 0.01 eV. The first transition at that point whose mean Kane energy is 1 eV or more lies 0.30 eV higher.", "The polarisations' onsets lie close together: their spread, from where one reaches 1 per μm to where all do, is 0.06 eV.", "Up to 9 eV, the mean ε₂, smoothed by 0.1 eV, has peaks of 9.0 at 2.9 eV, 7.5 at 5.0 eV and 7.5 at 5.7 eV.", "The mean index rises by 0.8760 from 656 to 486 nm, for an Abbe number of 2.2, which doesn't count, since the crystal absorbs at or near those wavelengths.", "Sunlight (AM1.5G) offers 20.4 mA/cm² above the band gap of 1.77 eV, of which a film 500 nm thick on a mirror, with no reflection at its front, absorbs 6.4 by direct transitions. With only the radiative loss of a perfect absorber with that gap, a film's efficiency would be 8.4%. With so indirect a gap a real film also absorbs with a phonon's help, as silicon does, and could be far more efficient.", "Spin–orbit coupling, which is left out, narrows the least direct gap by an estimated 0.20 eV, and may move the onsets by as much.", "The remaining notes are on the crystal's structure and ground state.", "The ground state's band edges weren't searched for again with spin–orbit coupling, so its gap with that may be too wide."]}, "run_times": {"this_property": ["Our DFT code, HSE06 single point with band energies (12 atoms, 36 k-points, bands at 5 k-points): 83 s on 32 vCPUs (AMD EPYC).", "Our DFT code, r²SCAN+rVV10 single point with independent-particle optics (12 atoms, 36 k-points, 172 bands, k·p interpolation between the k-points): 4.4 min on 4 vCPUs (Intel Xeon).", "Our DFT code, r²SCAN+rVV10 single point with independent-particle optics (12 atoms, 36 k-points, 1 k-point for the optics, 41 empty bands): 1.7 min on 4 vCPUs (Intel Xeon).", "Together these used 68 vCPU-minutes."]}}